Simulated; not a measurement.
{"formula": "Cs2UB2O7", "space_group": "C2/c", "property": "relaxed structure and formation energy", "method": {"name": "r²SCAN", "program": "dft", "known_error": "On compounds of Pa to Cm in our tests, with or without rVV10, it missed over 50 measured formation enthalpies by 0.07 to 0.08 eV per atom and 147 volumes by 2.2% on average. Its competing phases and elements may have used any of our builds. Put on one zero, their energies agreed within 0.13 meV per atom in nine of ten, but about one magnetic run in fifty ended in another state."}, "notes": ["The values with spin–orbit coupling rest on a further run, with no atom moved. All the others leave it out. With Pa to Cm we haven't tested the coupling's effect on the formation energy against measurement, and it can differ much between functionals and between programs.", "The hull is built from a list of measured and predicted phases of these elements, in the same method. Most of those were relaxed by a learned potential and then loosely by DFT, which in a few left the potential's cell as it was.", "In our tests the cohesive energies of Th to Cm missed by up to 1 eV per atom.", "A label such as O1 counts that element's sites, in the structure's order.", "The formation energy is relative to bcc Cs, α-U, α-rhombohedral B and O₂ molecules.", "Our list of phases has no other structure of this formula, so none was compared.", "Uranium has no stable isotope, so this crystal is radioactive.", "Where empty 5f levels set the gap, that in r²SCAN can be far narrower than a hybrid functional's, and we haven't tested it against measurement.", "With spin–orbit coupling a gap in r²SCAN is usually too narrow, so it needn't be nearer the real one than the gap without."], "structure": {"cell": {"a": 13.263, "b": 5.338, "c": 13.371, "beta": 117.17}, "sites": [["Cs", "8f", 0.1023, 0.2199, 0.6504], ["U", "4c", 0.25, 0.25, 0], ["B", "8f", 0.0863, 0.2574, 0.3524], ["O", "4e", 0, 0.1708, 0.25], ["O", "8f", 0.1183, 0.4992, 0.8681], ["O", "8f", 0.1336, 0.0766, 0.4329], ["O", "8f", 0.1896, 0.3034, 0.0982]], "relaxed_in": "r²SCAN", "before_relaxation": {"source": "a calculated one from the Open Quantum Materials Database", "left_out_as_compressed": true, "compared_with": "the relaxed cell, which is over 3% larger"}}, "values": {"formation_energy_eV_per_atom": -2.793, "energy_above_hull_meV_per_atom": 0, "cohesive_energy_eV_per_atom": 6.05, "band_gap_eV": 2.48, "gap_is_direct": true, "least_direct_gap_eV": 2.48, "density_g_per_cm3": 5.03, "volume_Å3_per_atom": 17.54, "magnetic_order": "none", "formation_energy_with_spin_orbit_eV_per_atom": -2.808, "band_gap_with_spin_orbit_eV": 2.32, "least_direct_gap_with_spin_orbit_eV": 2.34, "dimensions_of_bonding": 3, "is_polar": false, "nearest_neighbours_Å": {"B–O": 1.35, "U–O": 1.85, "Cs–O": 3.01}, "neighbours": {"Cs": "8 O at 3.01 to 3.23 Å [1 more O at 3.81 Å]", "U": "6 O (2 at 1.85, 2 at 2.23 and 2 at 2.26 Å, the nearest two 180° apart) [UO₆ octahedron, uneven bonds]", "B": "3 O (1 at 1.35, 1 at 1.37 and 1 at 1.40 Å)", "O1": "2 B at 1.40 Å (142° apart) and 2 Cs at 3.10 Å", "O2 and O3": "1 B at 1.35 to 1.37 Å, 1 U at 2.23 to 2.26 Å and 2 Cs at 3.19 to 3.22 Å", "O4": "1 U at 1.85 Å and 3 Cs (1 at 3.01, 1 at 3.22 and 1 at 3.23 Å)"}, "shortest_distances_of_other_pairs_Å": {"Cs–B": 3.56}, "lowest_mixture_of_other_formulas": [{"formula": "CsB3O5", "space_group": "P2_12_12_1", "share_of_atoms": 0.375, "formation_energy_eV_per_atom": -2.592, "structure_is_from": "the Materials Project"}, {"formula": "CsUO2(BO3)", "space_group": "P-1", "share_of_atoms": 0.333, "formation_energy_eV_per_atom": -2.934, "structure_is_from": "our own calculations"}, {"formula": "Cs2UO4", "space_group": "I4/mmm", "share_of_atoms": 0.292, "formation_energy_eV_per_atom": -2.839, "structure_is_from": "the Materials Project"}], "energy_above_that_mixture_meV_per_atom": -15}, "notes_on_the_results": {"notes": ["DFT reaches this structure both by itself and after a learned potential has taken the relaxation's first steps. No distortion of lower symmetry was looked for, except any that an order of spins or orbitals brings, so the crystal may be unstable against one.", "Through its 6 O, U shares corners with 4 B. Through its 3 O, B shares corners with 2 U and 1 B (B–O–B 142°). That count leaves out Cs.", "No moments survive from a start with parallel spins.", "The band gap is direct, at Γ."]}, "run_times": {"relaxation_and_ground_state": ["The learned potential PET-OMat, first guess at the structure, which DFT may not use (24 atoms): 16 s on 4 vCPUs (AMD EPYC).", "r²SCAN single point, 3 runs (24 atoms): from 11 s (25 k-points, spin-polarised) to 12 s (120 k-points) on 16 vCPUs (Intel Xeon), summing to 35 s.", "r²SCAN single point (24 atoms, 25 k-points): 24 s on 4 vCPUs (Intel Xeon).", "r²SCAN relaxation, 2 runs (24 atoms, 25 k-points): 36 s (6 steps) and 52 s (11 steps) on 16 vCPUs (Intel Xeon).", "r²SCAN single point with band energies (24 atoms, 25 k-points, bands at 61 k-points): 19 s on 16 vCPUs (Intel Xeon).", "r²SCAN single point with band energies (24 atoms, 25 k-points, bands at 12 k-points): 26 s on 4 vCPUs (Intel Xeon).", "r²SCAN+SOC single point with band energies, 2 runs (24 atoms, 25 k-points): 19 s (bands at 10 k-points) and 40 s (with a search for the band edges over many further k-points) on 16 vCPUs (Intel Xeon).", "Together these used 58 vCPU-minutes."]}}